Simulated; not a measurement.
{"formula": "BaSrSb4", "space_group": "Pm", "property": "Bader charges", "method": {"name": "r²SCAN+rVV10, with Bader's analysis of the density", "program": "our DFT code", "known_error": "In our tests on over 100 crystals, our DFT code's and VASP's mean charges of an element differed by 0.01 e in the median, and by about 0.3 e at most, in perchlorates, where our DFT code's match a calculation with all the electrons."}, "notes": ["Sites are numbered by element in the order of the structure's list, and are given only where an element's atoms differ by 0.05 e or more.", "A Bader charge is not an oxidation state: in a salt it's usually smaller, and in an alloy it also counts how the atoms share the space.", "Our own script averages the atoms' charges, and gives any maximum of the density on a bond between two like atoms of a non-metal or metalloid to those atoms.", "Electrons between the atoms, as in an electride, count as an atom's unless the density has a maximum there.", "The values leave out spin–orbit coupling."], "caution": "The crystal's structure or ground state is in some doubt; see the notes after the results.", "values": {"mean_charges_e": {"Ba": 1.26, "Sr": 1.39, "Sb": -0.66}, "charges_of_unlike_sites_e": {"Sb1": -0.57, "Sb2": -0.7, "Sb3": -0.81, "Sb4": -0.57}, "mean_basin_volumes_Å3": {"Ba": 28.3, "Sr": 20.4, "Sb": 38.2}}, "structure": {"cell": {"a": 5.012, "b": 4.352, "c": 9.418, "beta": 101.32}, "sites": [["Ba", "1a", 0, 0, 0], ["Sr", "1b", 0.183, 0.5, 0.4295], ["Sb", "1a", 0.4063, 0, 0.726], ["Sb", "1a", 0.6508, 0, 0.3387], ["Sb", "1b", 0.5478, 0.5, 0.1279], ["Sb", "1b", 0.7682, 0.5, 0.6864]], "relaxed_in": "r²SCAN+rVV10", "starting_structure": "a calculated one from the Open Quantum Materials Database"}, "ground_state": {"method": "r²SCAN+rVV10", "program": "our DFT code", "energy_above_hull_meV_per_atom": 3, "magnetic_order": "none"}, "notes_on_the_results": {"notes": ["The remaining notes are on the crystal's structure and ground state.", "The ground state's bands, in r²SCAN+rVV10, touch or overlap only slightly, and that functional can close a real gap."]}, "run_times": {"this_property": ["Our DFT code, r²SCAN+rVV10 single point with Bader charges (6 atoms, 448 k-points): 19 s on 16 vCPUs (AMD EPYC)."]}}